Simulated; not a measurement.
{"formula": "C6H11NO2", "space_group": "P2_1/c", "property": "orbital make-up of the electronic states", "method": {"name": "r²SCAN+rVV10, with Löwdin's projections of the states", "program": "our DFT code", "known_error": "In our tests on 61 crystals, our DFT code and VASP agreed within 0.05 eV on a centre and 1 point on a share nine times in ten, but another choice of orbitals often changes a share by 10 to 60% of itself, and typically moves a centre by 0.1 eV, or by 0.3 for an early metal's d and 0.7 for a metal's p."}, "notes": ["Our DFT code projects the states on free atoms' orbitals, made orthogonal by Löwdin's method, and our own script averages over energy, so counts and shares are approximate.", "A shell's centre is the mean energy of the middle 80% of its filled states, over all its element's atoms, and its marks are the means around their 10% and 90% points. Its count includes its share of the bonds, so a formally empty shell has one too.", "What a shell has below the lowest energy that is counted, as in the 2s bands of N, O and F, is left out, so its count can be short.", "Energies are from the valence-band top, and states are counted down to −12 eV. A shell may have gaps between its marks, so its centre is a mean and needn't be a level. Weight in a distant band can pull a mark far out, and the centre too.", "The shares of the highest filled and the lowest empty state are means over any states that are degenerate with them. Those within 0.3 eV can differ, since a flatter band nearby can outweigh that state.", "The rest of the states lies in shells that aren't named, such as most elements' outer s, or in no orbital, as between the atoms.", "The remaining notes are on the crystal's structure and ground state.", "In a crystal of molecules, the gap in r²SCAN+rVV10 was typically 35 to 45% narrower than by G₀W₀ in our tests."], "caution": "The crystal's structure or ground state is in some doubt; see the notes after the results.", "structure": {"cell": {"a": 4.453, "b": 13.788, "c": 10.472, "beta": 106.94}, "sites": [["C", "4e", 0.0991, 0.2146, 0.1631], ["C", "4e", 0.0952, 0.7221, 0.4833], ["C", "4e", 0.1197, 0.1043, 0.1901], ["C", "4e", 0.1269, 0.077, 0.3311], ["C", "4e", 0.1849, 0.5305, 0.861], ["C", "4e", 0.2882, 0.6308, 0.5065], ["H", "4e", -0.0002, 0.5749, 0.7957], ["H", "4e", 0.0606, 0.2204, 0.9527], ["H", "4e", 0.0344, 0.7473, 0.2751], ["H", "4e", 0.0962, 0.5998, 0.1539], ["H", "4e", 0.1906, 0.5467, 0.9637], ["H", "4e", 0.2439, 0.7139, 1.0074], ["H", "4e", 0.2541, 0.5004, 0.4055], ["H", "4e", 0.3107, 0.1201, 0.4003], ["H", "4e", 0.3309, 0.0765, 0.1685], ["H", "4e", 0.4085, 0.5537, 0.8475], ["H", "4e", 0.4249, 0.197, 0.7644], ["O", "4e", 0.3985, 0.2426, 0.6901], ["O", "4e", 0.4718, 0.1152, 0.8985], ["N", "4e", 0.1606, 0.568, 0.4092]], "relaxed_in": "r²SCAN+rVV10", "starting_structure": "a measured one from the Crystallography Open Database"}, "values": {"filled_shells": {"C 2p": {"electrons_per_atom": 2.7, "centre_eV": -4.46, "lower_mark_eV": -8.3, "upper_mark_eV": -1.8}, "H 1s": {"electrons_per_atom": 0.7, "centre_eV": -4.78, "lower_mark_eV": -9.4, "upper_mark_eV": -1.9}, "O 2p": {"electrons_per_atom": 4.7, "centre_eV": -3.06, "lower_mark_eV": -7.3, "upper_mark_eV": -0.3}, "N 2p": {"electrons_per_atom": 3.7, "centre_eV": -4.88, "lower_mark_eV": -9.3, "upper_mark_eV": -0.3}}, "shares_within_0.3_eV_of_the_valence_band_top_percent": {"O 2p": 54, "C 2p": 22, "N 2p": 17, "H 1s": 5, "the rest": 2}, "shares_within_0.3_eV_of_the_conduction_band_bottom_percent": {"C 2p": 48, "O 2p": 15, "N 2p": 14, "H 1s": 12, "the rest": 11}, "shares_of_the_highest_filled_state_percent": {"O 2p": 48, "C 2p": 21, "N 2p": 21, "H 1s": 7, "the rest": 2}, "shares_of_the_lowest_empty_state_percent": {"C 2p": 51, "O 2p": 17, "N 2p": 12, "H 1s": 10, "the rest": 11}}, "ground_state": {"method": "r²SCAN+rVV10", "program": "our DFT code", "energy_above_hull_meV_per_atom": 103, "magnetic_order": "none"}, "notes_on_the_results": {"notes": ["The remaining notes are on the crystal's structure and ground state.", "Its volume ends 8% smaller than in the measured structure from which it began. The calculation leaves out thermal and zero-point expansion.", "Another structure of this formula, a measured one (COD 4505016) in space group P-1, made of separate C₆H₁₁O₂N molecules whose atoms are bonded differently, lies 16 meV per atom below the crystal."]}, "run_times": {"this_property": ["Our DFT code, r²SCAN+rVV10 single point with density of states (80 atoms, 54 k-points, 312-point k-mesh for the density of states): 70 s on 16 vCPUs (AMD EPYC)."]}}